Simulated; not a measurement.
{"formula": "SrAl2TeO6", "space_group": "C2/c", "property": "effective masses", "method": {"name": "r²SCAN without spin–orbit coupling or phonons, as the bare bands' conductivity masses, averaged over each edge's carriers at 300 K", "program": "The DFT code and BoltzTraP2 26.3.1", "known_error": "We have no test on bands as narrow as its holes', whose masses depend strongly on the functional, and whose real carriers often hop as small polarons, while in our tests the electrons' masses of 12 semiconductors were 8% off HSE06's."}, "notes": ["A carrier's mass is the harmonic mean over directions.", "The distance to the next band is the least at one k-point, among the states within 0.1 eV of the edge.", "Spin–orbit coupling on its heavy atoms can change the masses markedly.", "Coordinates of k are in the reciprocal axes of the conventional cell.", "The remaining notes are on the crystal's structure and ground state.", "The gap in r²SCAN is typically 20 to 30% too narrow, by our tests."], "structure": {"cell": {"a": 10.398, "b": 9.767, "c": 5.727, "beta": 106.48}, "sites": [["Sr", "4e", 0, 0.158, 0.25], ["Al", "8f", 0.2162, 0.0935, 0.7994], ["Te", "4e", 0, 0.6308, 0.25], ["O", "8f", 0.115, 0.2388, 0.6688], ["O", "8f", 0.1169, 0.3524, 0.1063], ["O", "8f", 0.1682, 0.0147, 0.0392]], "relaxed_in": "r²SCAN", "starting_structure": "a calculated one from the Alexandria database"}, "values": {"electron_mass_mₑ": 2.7, "electron_masses_by_direction_mₑ": {"at 4° from c": 1.8, "along b": 2.8, "at 4° from the normal to the bc plane": 4.7}, "electron_density_of_states_mass_mₑ": 3.8, "effective_density_of_conduction_states_at_300_K_per_cm3": 1.8e+20, "conduction_bottom_at": "near k = (0.64, 0, −0.01)", "distance_to_the_next_conduction_band_eV": 0.12, "hole_mass_mₑ": 5.7, "hole_masses_by_direction_mₑ": {"along b": 3.5, "at 18° from the normal to the ab plane": 5.9, "at 18° from a": 13}, "hole_density_of_states_mass_mₑ": 12, "effective_density_of_valence_states_at_300_K_per_cm3": 1.1e+21, "valence_top_at": "zone-boundary point k = (0.5, 0.5, 0)", "distance_to_the_next_valence_band_eV": 0.08}, "ground_state": {"method": "r²SCAN", "program": "dft", "energy_above_hull_meV_per_atom": 50, "magnetic_order": "none"}, "run_times": {"this_property": ["r²SCAN single point with band energies, 5 runs (20 atoms, 36 k-points): from 7 s (bands at 60 k-points) to 20 s (bands at 320 k-points) on 16 vCPUs (AMD EPYC), summing to 75 s.", "r²SCAN single point with band energies (20 atoms, 36 k-points, bands at 2 k-points): 11 s on 4 vCPUs (AMD EPYC).", "BoltzTraP2, band interpolation and Boltzmann transport (20 atoms, 4 bands, 413 irreducible k-points): 5 s on 4 vCPUs (Intel Xeon).", "Together these used 21 vCPU-minutes."]}}